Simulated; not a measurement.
{"formula": "Cs3(NH3)4F3", "space_group": "I-43d", "property": "infrared spectrum", "method": {"name": "r²SCAN, from the harmonic vibrations at Γ and the Born charges", "program": "dft", "known_error": "In our tests of r²SCAN on 200 measured infrared and Raman lines of 41 crystals, half of the frequencies were within 1.6% and nine in ten within 7%, soft ones worst, but no intensity was compared with a measurement."}, "notes": ["By symmetry, the optical modes are 4A1 + 10E, seen in Raman spectra alone; 17T2, seen in both Raman and infrared spectra; and 6A2 + 16T1, seen in neither.", "Only a few kinds of bond are examined in naming a mode's motion, so it may also stretch others.", "The lines are at their harmonic, transverse frequencies. Stability away from Γ wasn't calculated. Intensities are areas, averaged over directions and for a mole of the formula as it's written. A relative one has the largest as 100, and is null where symmetry forbids the line. Only the main shares of the kinetic energy are given.", "Harmonic stretches of bonds to H lie several per cent above the real ones.", "The remaining notes are on the crystal's structure and ground state.", "The gap in r²SCAN is typically 20 to 30% too narrow, by our tests."], "values": {"infrared_active_lines": 17, "strongest_line_cm-1": 3389, "its_intensity_km_per_mol": 2382, "total_intensity_km_per_mol": 7038, "highest_polar_longitudinal_frequency_cm-1": 3404, "lines": [{"frequency_cm-1": 49, "symmetry": "T1", "relative_intensity": null, "raman_active": false, "kinetic_energy": "Cs 96%"}, {"frequency_cm-1": 50, "symmetry": "A2", "relative_intensity": null, "raman_active": false, "kinetic_energy": "Cs 91%"}, {"frequency_cm-1": 50, "symmetry": "T2", "relative_intensity": 0, "raman_active": true, "kinetic_energy": "Cs 97%"}, {"frequency_cm-1": 54, "symmetry": "E", "relative_intensity": null, "raman_active": true, "kinetic_energy": "Cs 99%"}, {"frequency_cm-1": 57, "symmetry": "T2", "relative_intensity": 0, "raman_active": true, "kinetic_energy": "Cs 90%"}, {"frequency_cm-1": 62, "symmetry": "T1", "relative_intensity": null, "raman_active": false, "kinetic_energy": "Cs 98%"}, {"frequency_cm-1": 96, "symmetry": "T2", "relative_intensity": 18, "raman_active": true, "kinetic_energy": "F 44%, N 31%, Cs 19%"}, {"frequency_cm-1": 99, "symmetry": "E", "relative_intensity": null, "raman_active": true, "kinetic_energy": "F 49%, N 44%"}, {"frequency_cm-1": 102, "symmetry": "T1", "relative_intensity": null, "raman_active": false, "kinetic_energy": "F 63%, N 31%"}, {"frequency_cm-1": 106, "symmetry": "T2", "relative_intensity": 4, "raman_active": true, "kinetic_energy": "F 59%, N 24%"}, {"frequency_cm-1": 130, "symmetry": "T1", "relative_intensity": null, "raman_active": false, "kinetic_energy": "F 58%, N 34%"}, {"frequency_cm-1": 136, "symmetry": "T2", "relative_intensity": 2, "raman_active": true, "kinetic_energy": "F 46%, N 44%"}, {"frequency_cm-1": 138, "symmetry": "A2", "relative_intensity": null, "raman_active": false, "kinetic_energy": "N 54%, F 29%", "motion": "shifts NH₃ groups"}, {"frequency_cm-1": 171, "symmetry": "A1", "relative_intensity": null, "raman_active": true, "kinetic_energy": "N 87%", "motion": "shifts NH₃ groups"}, {"frequency_cm-1": 179, "symmetry": "T1", "relative_intensity": null, "raman_active": false, "kinetic_energy": "N 82%", "motion": "shifts NH₃ groups"}, {"frequency_cm-1": 186, "symmetry": "T2", "relative_intensity": 3, "raman_active": true, "kinetic_energy": "N 53%, F 37%", "motion": "shifts NH₃ groups"}, {"frequency_cm-1": 192, "symmetry": "E", "relative_intensity": null, "raman_active": true, "kinetic_energy": "N 84%", "motion": "shifts NH₃ groups"}, {"frequency_cm-1": 194, "symmetry": "T2", "relative_intensity": 3, "raman_active": true, "kinetic_energy": "N 58%, F 32%", "motion": "shifts NH₃ groups"}, {"frequency_cm-1": 195, "symmetry": "T1", "relative_intensity": null, "raman_active": false, "kinetic_energy": "N 59%, F 30%", "motion": "shifts NH₃ groups"}, {"frequency_cm-1": 209, "symmetry": "T1", "relative_intensity": null, "raman_active": false, "kinetic_energy": "N 47%, F 44%", "motion": "shifts NH₃ groups"}, {"frequency_cm-1": 239, "symmetry": "T2", "relative_intensity": 9, "raman_active": true, "kinetic_energy": "F 62%, N 32%"}, {"frequency_cm-1": 242, "symmetry": "E", "relative_intensity": null, "raman_active": true, "kinetic_energy": "F 50%, N 41%"}, {"frequency_cm-1": 261, "symmetry": "A2", "relative_intensity": null, "raman_active": false, "kinetic_energy": "F 70%, N 26%"}, {"frequency_cm-1": 485, "symmetry": "T1", "relative_intensity": null, "raman_active": false, "kinetic_energy": "H 99%", "motion": "turns NH₃ groups"}, {"frequency_cm-1": 486, "symmetry": "T2", "relative_intensity": 0, "raman_active": true, "kinetic_energy": "H 99%", "motion": "turns NH₃ groups"}, {"frequency_cm-1": 507, "symmetry": "A1", "relative_intensity": null, "raman_active": true, "kinetic_energy": "H 100%", "motion": "turns NH₃ groups"}, {"frequency_cm-1": 508, "symmetry": "A2", "relative_intensity": null, "raman_active": false, "kinetic_energy": "H 99%", "motion": "turns NH₃ groups"}, {"frequency_cm-1": 596, "symmetry": "T2", "relative_intensity": 43, "raman_active": true, "kinetic_energy": "H 98%", "motion": "turns NH₃ groups"}, {"frequency_cm-1": 605, "symmetry": "T1", "relative_intensity": null, "raman_active": false, "kinetic_energy": "H 98%", "motion": "turns NH₃ groups"}, {"frequency_cm-1": 634, "symmetry": "T1", "relative_intensity": null, "raman_active": false, "kinetic_energy": "H 98%", "motion": "turns NH₃ groups"}, {"frequency_cm-1": 636, "symmetry": "E", "relative_intensity": null, "raman_active": true, "kinetic_energy": "H 99%", "motion": "turns NH₃ groups"}, {"frequency_cm-1": 638, "symmetry": "T2", "relative_intensity": 0, "raman_active": true, "kinetic_energy": "H 97%", "motion": "turns NH₃ groups"}, {"frequency_cm-1": 661, "symmetry": "E", "relative_intensity": null, "raman_active": true, "kinetic_energy": "H 98%", "motion": "turns NH₃ groups"}, {"frequency_cm-1": 1204, "symmetry": "T2", "relative_intensity": 31, "raman_active": true, "kinetic_energy": "H 89%", "motion": "bends NH₃ groups"}, {"frequency_cm-1": 1205, "symmetry": "T1", "relative_intensity": null, "raman_active": false, "kinetic_energy": "H 89%", "motion": "bends NH₃ groups"}, {"frequency_cm-1": 1209, "symmetry": "A1", "relative_intensity": null, "raman_active": true, "kinetic_energy": "H 89%", "motion": "bends NH₃ groups"}, {"frequency_cm-1": 1213, "symmetry": "A2", "relative_intensity": null, "raman_active": false, "kinetic_energy": "H 89%", "motion": "bends NH₃ groups"}, {"frequency_cm-1": 1701, "symmetry": "T2", "relative_intensity": 0, "raman_active": true, "kinetic_energy": "H 95%", "motion": "bends NH₃ groups"}, {"frequency_cm-1": 1706, "symmetry": "T1", "relative_intensity": null, "raman_active": false, "kinetic_energy": "H 95%", "motion": "bends NH₃ groups"}, {"frequency_cm-1": 1721, "symmetry": "T2", "relative_intensity": 5, "raman_active": true, "kinetic_energy": "H 95%", "motion": "bends NH₃ groups"}, {"frequency_cm-1": 1723, "symmetry": "E", "relative_intensity": null, "raman_active": true, "kinetic_energy": "H 95%", "motion": "bends NH₃ groups"}, {"frequency_cm-1": 1724, "symmetry": "E", "relative_intensity": null, "raman_active": true, "kinetic_energy": "H 95%", "motion": "bends NH₃ groups"}, {"frequency_cm-1": 1726, "symmetry": "T1", "relative_intensity": null, "raman_active": false, "kinetic_energy": "H 96%", "motion": "bends NH₃ groups"}, {"frequency_cm-1": 3294, "symmetry": "T2", "relative_intensity": 10, "raman_active": true, "kinetic_energy": "H 98%", "motion": "stretches N–H symmetrically"}, {"frequency_cm-1": 3297, "symmetry": "T1", "relative_intensity": null, "raman_active": false, "kinetic_energy": "H 98%", "motion": "stretches N–H symmetrically"}, {"frequency_cm-1": 3297, "symmetry": "A2", "relative_intensity": null, "raman_active": false, "kinetic_energy": "H 98%", "motion": "stretches N–H symmetrically"}, {"frequency_cm-1": 3323, "symmetry": "A1", "relative_intensity": null, "raman_active": true, "kinetic_energy": "H 98%", "motion": "stretches N–H symmetrically"}, {"frequency_cm-1": 3386, "symmetry": "T2", "relative_intensity": 65, "raman_active": true, "kinetic_energy": "H 92%", "motion": "stretches N–H antisymmetrically"}, {"frequency_cm-1": 3386, "symmetry": "T1", "relative_intensity": null, "raman_active": false, "kinetic_energy": "H 92%", "motion": "stretches N–H antisymmetrically"}, {"frequency_cm-1": 3389, "symmetry": "T2", "relative_intensity": 100, "raman_active": true, "kinetic_energy": "H 92%", "motion": "stretches N–H antisymmetrically"}, {"frequency_cm-1": 3390, "symmetry": "E", "relative_intensity": null, "raman_active": true, "kinetic_energy": "H 92%", "motion": "stretches N–H antisymmetrically"}, {"frequency_cm-1": 3422, "symmetry": "T1", "relative_intensity": null, "raman_active": false, "kinetic_energy": "H 92%", "motion": "stretches N–H antisymmetrically"}, {"frequency_cm-1": 3436, "symmetry": "E", "relative_intensity": null, "raman_active": true, "kinetic_energy": "H 92%", "motion": "stretches N–H antisymmetrically"}]}, "structure": {"cell": {"a": 10.267}, "sites": [["Cs", "12a", 0.375, 0, 0.25], ["N", "16c", 0.0968, 0.0968, 0.0968], ["H", "48e", 0.0195, 0.0591, 0.1471], ["F", "12b", 0.875, 0, 0.25]], "relaxed_in": "r²SCAN", "starting_structure": "a calculated one from the Materials Project"}, "ground_state": {"method": "r²SCAN", "program": "dft", "energy_above_hull_meV_per_atom": 0, "magnetic_order": "none"}, "notes_on_the_results": {"notes": ["The Born charges, as means over directions and each element's atoms, are 1.30 for Cs, −0.97 for N, 0.34 for H and −1.38 for F. A flat surface's strongest phonon polariton, at which the permittivity is −1, lies at 3399 cm⁻¹."]}, "run_times": {"this_property": ["r²SCAN DFPT Γ-point phonons, permittivity and Born charges with their ground state (44 atoms, 3×3×3 k-mesh, further k-points of its own for the field's response): 67 s on 16 vCPUs (Intel Xeon)."]}}